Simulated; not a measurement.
{"formula": "Ho5Ga3", "space_group": "P6_3/mcm", "property": "Bader charges", "method": {"name": "r²SCAN, with Bader's analysis of the density", "program": "our DFT code", "known_error": "In our tests on ten compounds of lanthanides with 4f in the core, our DFT code's charge on the lanthanide was 0.03 to 0.08 e higher than VASP's, and no other element's differed by more."}, "notes": ["Sites are numbered by element in the order of the structure's list, and are given only where an element's atoms differ by 0.05 e or more.", "A Bader charge is not an oxidation state: in a salt it's usually smaller, and in an alloy it also counts how the atoms share the space.", "Our own script averages the atoms' charges, and gives any maximum of the density on a bond between two like atoms of a non-metal or metalloid to those atoms.", "Electrons between the atoms, as in an electride, count as an atom's unless the density has a maximum there.", "The remaining notes are on the crystal's structure and ground state.", "A real form can lie above another if it is made at high pressure or temperature. DFT can also misrank two forms, as r²SCAN puts rutile above anatase, and hcp Co above bcc.", "Ho is calculated as trivalent, with its 4f electrons held in the core, so their moment and levels are left out. Its PAW file is pslibrary's, regenerated with an added f projector that was set by agreement with VASP."], "caution": "The crystal's structure or ground state is in some doubt; see the notes after the results.", "structure": {"cell": {"a": 8.529, "c": 6.503}, "sites": [["Ho", "4d", "1/3", "2/3", 0], ["Ho", "6g", 0.2539, 0, 0.25], ["Ga", "6g", 0.6064, 0, 0.25]], "relaxed_in": "r²SCAN", "starting_structure": "a calculated one from the Materials Project"}, "values": {"mean_charges_e": {"Ho": 1.27, "Ga": -2.12}, "charges_of_unlike_sites_e": {"Ho1": 1.32, "Ho2": 1.24}, "mean_basin_volumes_Å3": {"Ho": 20.8, "Ga": 33.6}}, "ground_state": {"method": "r²SCAN", "program": "our DFT code", "energy_above_hull_meV_per_atom": 35, "magnetic_order_without_4f_moments": "ferromagnetic", "kind_of_order_is_decided_in_this_method": false}, "notes_on_the_results": {"notes": ["The remaining notes are on the crystal's structure and ground state.", "Another structure of this formula, one from the Materials Project in space group P4/ncc, lies 23 meV per atom below the crystal.", "The magnetic order is undecided, since a rougher run with opposed spins, which are slight within the atomic spheres, ended near or below parallel spins and wasn't followed up. DFT often gives a metal weak moments, outside its 4f shells, that the real one lacks, so this one's may not be real. In the real crystal, ordered 4f spins can induce such weak moments, and set their order.", "Its lanthanide's own metal may have a lower magnetic order or stacking than we have counted, which could raise the energy above the hull slightly."]}, "run_times": {"this_property": ["Our DFT code, r²SCAN single point with Bader charges, 2 runs (16 atoms, 288 k-points, spin-polarised): 57 to 71 s each on 16 vCPUs (AMD EPYC)."]}}